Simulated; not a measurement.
{"formula": "La4Mn2As5", "space_group": "P-3m1", "property": "orbital make-up of the electronic states", "method": {"name": "r²SCAN+rVV10, with Löwdin's projections of the states", "program": "our DFT code", "known_error": "In our tests on 61 crystals, our DFT code and VASP agreed within 0.05 eV on a centre and 1 point on a share nine times in ten, but another choice of orbitals often changes a share by 10 to 60% of itself, and typically moves a centre by 0.1 eV, or by 0.3 for an early metal's d and 0.7 for a metal's p."}, "notes": ["Our DFT code projects the states on free atoms' orbitals, made orthogonal by Löwdin's method, and our own script averages over energy, so counts and shares are approximate.", "A shell's centre is the mean energy of the middle 80% of its filled states, over all its element's atoms, and its marks are the means around their 10% and 90% points. Its count includes its share of the bonds, so a formally empty shell has one too.", "Energies are from the Fermi level, and states are counted down to −12 eV, or −17 for La 5d, As 4s and As 4p. A shell may have gaps between its marks, so its centre is a mean and needn't be a level. Weight in a distant band can pull a mark far out, and the centre too.", "Densities of states are of both spins, and are converged to about 5%, except beside narrow peaks and in dips. Those at the Fermi level are averaged over about 0.1 eV, so beside a steep edge they take in its tail.", "The rest of the states lies in shells that aren't named, such as most elements' outer s, or in no orbital, as between the atoms. Most metals' empty p shells aren't projected on, so their neighbours' counts and shares take in part of that weight.", "The d shell of La is wide enough to take in part of the neighbours' states, so its weight in the filled states and at the Fermi level can be too high.", "The f shell of La is empty in the free atom, so its count is mixed in from other states, and its weight in the filled states and at the Fermi level depends much on the projection.", "The remaining notes are on the crystal's structure and ground state.", "r²SCAN+rVV10 can give a metal moments that are too large, or that the real one lacks, and can choose the wrong order."], "values": {"filled_shells": {"La 5d": {"electrons_per_atom": 2.0, "centre_eV": null, "lower_mark_eV": null, "upper_mark_eV": -1.1}, "La 4f": {"electrons_per_atom": 0.2, "centre_eV": -1.91, "lower_mark_eV": -5.1, "upper_mark_eV": -0.8}, "Mn 3d": {"electrons_per_atom": 5.5, "centre_eV": -3.83, "lower_mark_eV": -5.0, "upper_mark_eV": -2.0}, "As 4s": {"electrons_per_atom": 1.5, "centre_eV": -10.67, "lower_mark_eV": -11.8, "upper_mark_eV": -9.3}, "As 4p": {"electrons_per_atom": 4.0, "centre_eV": -2.65, "lower_mark_eV": -4.7, "upper_mark_eV": -1.5}}, "states_at_the_fermi_level_per_eV_per_atom": 0.3, "mean_states_per_eV_per_atom_in_ranges_from_the_fermi_level": {"−1.5 to 0 eV": 0.23, "−0.3 to 0 eV": 0.19, "0 to 0.3 eV": 0.39, "0 to 1.5 eV": 0.66}, "shares_at_the_fermi_level_percent": {"La 5d": 48, "Mn 3d": 29, "As 4p": 8, "La 4f": 6, "the rest": 8}, "states_at_the_fermi_level_per_eV_per_atom_of_its_element": {"La 5d": 0.4, "La 4f": 0.05, "Mn 3d": 0.48, "As 4s": 0.001, "As 4p": 0.054}}, "structure": {"cell": {"a": 4.313, "c": 17.774}, "sites": [["La", "2c", 0, 0, 0.2995], ["La", "2d", "1/3", "2/3", 0.1], ["Mn", "2d", "1/3", "2/3", 0.5484], ["As", "1a", 0, 0, 0], ["As", "2d", "1/3", "2/3", 0.4073], ["As", "2d", "1/3", "2/3", 0.7971]], "relaxed_in": "r²SCAN+rVV10", "starting_structure": "a calculated one from the Open Quantum Materials Database"}, "ground_state": {"method": "r²SCAN+rVV10", "program": "our DFT code", "energy_above_hull_meV_per_atom": 0, "magnetic_order": "antiferromagnetic"}, "notes_on_the_results": {"notes": ["Part of La 5d lies far down, among the s bands, which pull its lower mark down to −8.7 eV, and can pull its centre too, which comes out at −2.82 eV, so neither is given as a value.", "Within 1.5 eV of the Fermi level the density of states, per eV and atom and averaged over about 0.1 eV, is highest (1.08) at +1.20 eV. Within 1.5 eV of the Fermi level it is lowest (0.050) at −0.70 eV."]}, "run_times": {"this_property": ["Our DFT code, r²SCAN+rVV10 single point with density of states (11 atoms, 300 k-points, 1,296-point k-mesh for the density of states, spin-polarised): 2.1 min on 16 vCPUs (AMD EPYC)."]}}